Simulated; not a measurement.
{"formula": "CuMg14NiO16", "space_group": "Pmmm", "property": "magnetic ordering temperature, exchange couplings and magnons", "method": {"name": "r²SCAN linear response, with a classical Monte Carlo", "program": "The DFT code and UppASD 6.0.2"}, "notes": ["These values belong to the calculated collinear order, which may well not be the real one, and another order would have others.", "The spins are turned slightly, with all the electrons free to relax, and the energy is mapped on E = −Σ J e·e over pairs of unit vectors, so a positive J favours parallel spins.", "The response leaves out the U with which the crystal was relaxed.", "The model leaves out anisotropy, which can hold a collinear order against a small gain.", "The Curie–Weiss temperature is much rougher than an ordering temperature, and can have the wrong sign where couplings compete.", "A coupling's neighbours are the number of such pairs that an atom of its first site has, on average.", "The remaining notes are on the crystal's structure and ground state.", "In our tests on ten oxides and oxychlorides of divalent Cu, the gap in r²SCAN with a U missed measured ones by 0.4 eV on average, and was from 1.0 too narrow to 0.4 too wide.", "r²SCAN+U can choose the wrong magnetic order, or give one to a crystal that really has none.", "Where Cu is beyond divalent, the gap and the moments can be false: r²SCAN with a U gave both to LaCuO₃, whose films are paramagnetic metals (Wang et al., arXiv:2504.07369, 2025)."], "caution": "Some of these results are doubtful; see the notes after them.", "structure": {"cell": {"a": 4.205, "b": 8.348, "c": 8.471}, "sites": [["Cu", "1a", 0, 0, 0], ["Mg", "1e", 0, 0.5, 0], ["Mg", "1g", 0, 0.5, 0.5], ["Mg", "2o", 0.5, 0.2469, 0], ["Mg", "2p", 0.5, 0.2486, 0.5], ["Mg", "2s", 0.5, 0, 0.2517], ["Mg", "2t", 0.5, 0.5, 0.25], ["Mg", "4u", 0, 0.2471, 0.252], ["Ni", "1c", 0, 0, 0.5], ["O", "1b", 0.5, 0, 0], ["O", "1d", 0.5, 0, 0.5], ["O", "1f", 0.5, 0.5, 0], ["O", "1h", 0.5, 0.5, 0.5], ["O", "2m", 0, 0.2435, 0], ["O", "2n", 0, 0.2535, 0.5], ["O", "2q", 0, 0, 0.2589], ["O", "2r", 0, 0.5, 0.2474], ["O", "4v", 0.5, 0.2496, 0.2495]], "relaxed_in": "r²SCAN+U (U = 3 eV on Cu and 2.4 eV on Ni)", "starting_structure": "a calculated one from the Materials Project"}, "values": {"neel_temperature_K": null, "mean_field_temperature_K": null, "curie_weiss_temperature_K": -242, "model_keeps_the_order": false, "magnon_bandwidth_meV": null, "mean_spins_with_what_they_induce_μB": {"Cu": 0.88, "Ni": 1.89}, "chief_couplings": [{"pair": "Cu–Cu", "distance_Å": 4.21, "neighbours": 2, "spins": "opposed", "J_meV": 2.0}, {"pair": "Cu–Cu", "distance_Å": 8.35, "neighbours": 2, "spins": "parallel", "J_meV": 0.03}, {"pair": "Cu–Cu", "distance_Å": 8.41, "neighbours": 2, "spins": "parallel", "J_meV": -2.0}, {"pair": "Cu–Cu", "distance_Å": 8.47, "neighbours": 2, "spins": "parallel", "J_meV": -2.0}, {"pair": "Ni–Ni", "distance_Å": 4.21, "neighbours": 2, "spins": "opposed", "J_meV": -33.3}, {"pair": "Ni–Ni", "distance_Å": 8.47, "neighbours": 2, "spins": "parallel", "J_meV": 2.2}, {"pair": "Cu–Ni", "distance_Å": 4.24, "neighbours": 2, "spins": "opposed", "J_meV": -1.6}, {"pair": "Cu–Ni", "distance_Å": 5.97, "neighbours": 4, "spins": "parallel", "J_meV": -2.3}]}, "ground_state": {"method": "r²SCAN+U", "program": "dft", "energy_above_hull_meV_per_atom": 12, "magnetic_order": "antiferromagnetic"}, "notes_on_the_results": {"notes": ["In this calculation it is an insulator, with a gap of 0.29 eV. That is judged on a k-mesh, between whose points so narrow a gap may close.", "All of one atom's couplings add up to: Cu −14.0, Ni +68.1 meV. In such a sum each counts as positive where it favours this order. The model fades them out between 7 and 14 Å, and each sum is of the faded ones, though the chief couplings are given whole. In the model, parallel spins lie 37 meV per spin above this order, with the structure held.", "Cooled in UppASD, the model ends in a spiral or canted state, 7.2 meV per spin below this order. That gain is 34.8% of the cooled state's energy. In that state the Cu–Ni pairs at 4.24 Å that are opposed in this order have a mean cosine of +0.28, and the Cu–Ni pairs at 5.97 Å that are parallel in this order have a mean cosine of −0.28.", "In a classical Monte Carlo (UppASD) the cooled state orders at 70 K, against 284 K in mean field. Since that state isn't the collinear order that was calculated, neither of its temperatures is given as a value. Couplings from small turns may not hold so far from the calculated order, so they suggest only that turning some spins would lower it. In one direction its order has next to no stiffness, since its layers or chains are hardly coupled or since couplings cancel, and a lone layer or chain of such spins never quite orders. So the Monte Carlo's figure is only an estimate: the temperature at which the order spreads across the finite sample that was simulated, or across one of its layers. Whether and where the real crystal orders would depend on its anisotropy and on quantum fluctuations, which are left out.", "The response is on a k-mesh of 54 points, with a smearing of 0.05 eV.", "With the same couplings, quantum spins that all had one S would have mean-field and Curie–Weiss temperatures (S + 1)/S times as large as these classical ones. But the model's moments differ in size, and if the real spins do too, no such factor holds.", "For Cr, Mn, Fe and Ni, r²SCAN's couplings are usually too strong (judging by Alaei et al., arXiv:2504.15764). Classical spins order too low, which partly hides that in the temperature.", "On Cu, r²SCAN's magnons are probably too high, as Sr₂CuO₂Cl₂'s are by nearly half."]}, "run_times": {"this_property": ["r²SCAN single point (64 atoms, 36 k-points, spin-polarised, light settings): 40 s on 16 vCPUs (AMD EPYC).", "r²SCAN single point with exchange couplings (64 atoms, 54 k-points, spin-polarised): 10 min on 16 vCPUs (Intel Xeon).", "UppASD, classical Heisenberg Monte Carlo temperature scan with the model's ground state (4 spins and 156 couplings per cell, supercells of some thousands of spins): 3.2 min on 2 vCPUs (AMD EPYC).", "Together these used 3.0 vCPU-hours."]}}